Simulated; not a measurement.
{"formula": "Zn3(PO4)2", "space_group": "P2_1/c", "property": "electric field gradients and quadrupole couplings", "method": {"name": "r²SCAN", "program": "dft", "known_error": "In our tests on 74 crystals, 83 quadrupole couplings of various elements lay typically 10% from the measured ones, and within 25% four times in five, though small ones can be far off."}, "notes": ["The gradients are for atoms at rest. Vzz is the tensor's principal value of largest size. A coupling is the size of eQVzz/h, for the isotope's tabulated quadrupole moment Q (Stone, IAEA, INDC(NDS)-0833, 2021). A site's number counts its element's sites in the structure's order.", "The remaining notes are on the crystal's structure and ground state.", "The gap in r²SCAN is typically 20 to 30% too narrow, by our tests."], "caution": "Some of these results are doubtful; see the notes after them.", "structure": {"cell": {"a": 5.042, "b": 8.426, "c": 8.656, "beta": 119.97}, "sites": [["Zn", "2a", 0, 0, 0], ["Zn", "4e", 0.0419, 0.1386, 0.6187], ["P", "4e", 0.3367, 0.6912, 0.3046], ["O", "4e", 0.184, 0.6425, 0.7487], ["O", "4e", 0.1923, 0.5794, 0.1411], ["O", "4e", 0.2753, 0.6315, 0.4503], ["O", "4e", 0.3167, 0.1976, 0.1261]], "relaxed_in": "r²SCAN", "starting_structure": "a calculated one from the Materials Project"}, "values": {"sites": {"Zn1": {"Vzz_1e21_V_per_m2": -6.22, "asymmetry": 0.33, "Vzz_axis": "towards a neighbouring O", "isotope": "67Zn", "quadrupole_coupling_size_MHz": 18.3, "highest_NQR_line_MHz": 5.39}, "Zn2": {"Vzz_1e21_V_per_m2": 5.11, "asymmetry": 0.53, "Vzz_axis": "at 77° to its shortest bond (to O)", "isotope": "67Zn", "quadrupole_coupling_size_MHz": 15.1, "highest_NQR_line_MHz": 4.31}, "P": {"Vzz_1e21_V_per_m2": -0.88, "asymmetry": 0.54}, "O1": {"Vzz_1e21_V_per_m2": 8.58, "asymmetry": 0.76, "isotope": "17O", "quadrupole_coupling_size_MHz": 5.31, "highest_NQR_line_MHz": 1.46}, "O2": {"Vzz_1e21_V_per_m2": 9.08, "asymmetry": 0.85, "isotope": "17O", "quadrupole_coupling_size_MHz": 5.62, "highest_NQR_line_MHz": 1.52}, "O3": {"Vzz_1e21_V_per_m2": 9.74, "asymmetry": 0.1, "isotope": "17O", "quadrupole_coupling_size_MHz": 6.03, "highest_NQR_line_MHz": 1.8}, "O4": {"Vzz_1e21_V_per_m2": 9.44, "asymmetry": 0.81, "isotope": "17O", "quadrupole_coupling_size_MHz": 5.85, "highest_NQR_line_MHz": 1.6}}}, "ground_state": {"method": "r²SCAN", "program": "dft", "energy_above_hull_meV_per_atom": 0, "magnetic_order": "none"}, "notes_on_the_results": {"notes": ["Where the asymmetry is near 1, Vzz's sign and axis say little."]}, "run_times": {"this_property": ["r²SCAN single point with electric field gradients (26 atoms, 144 k-points): 11 s on 16 vCPUs (AMD EPYC)."]}}